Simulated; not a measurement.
{"formula": "Sr3V2O8", "space_group": "R-3m", "property": "Seebeck coefficient against doping and temperature", "of": {"carriers": "electrons"}, "method": {"name": "Boltzmann equation at a constant relaxation time, on HSE06's bands with spin–orbit coupling, as our own script fitted them to its levels and r²SCAN's", "program": "The DFT code and BoltzTraP2 26.3.1", "known_error": "In our only tests with gaps over 1 eV in r²SCAN, on three oxides and TiCoSb, whose gaps reach 2.2 eV, it fell short of all 14 measured coefficients, typically by a third."}, "notes": ["BoltzTraP2 interpolated the bands from 121 k-points that symmetry leaves distinct, and misses further points near the edges by about 1 meV.", "Each mass is that of one parabolic band with as many electrons and the same conductivity or Seebeck coefficient.", "The values without an axis are for grains of all orientations side by side.", "While one sign of carrier conducts, the coefficient depends on how the relaxation time changes with energy, and not on its length. The second set of values has scattering in proportion to the density of states, which in doped crystals missed measurements by more, nearly always falling short, and sometimes had the wrong sign.", "Doping only moves the Fermi level in the static crystal's bands, which is crude at 10²¹ per cm³. Phonon drag and polarons are left out, and whether the crystal can be so doped or so heated isn't calculated.", "The remaining notes are on the crystal's structure and ground state.", "In our tests on thirteen oxides of pentavalent V, the gap in r²SCAN was from 13% narrower than the measured one to 30% wider, and more often wider."], "caution": "Some of these results are doubtful; see the notes after them.", "structure": {"cell": {"a": 5.609, "c": 20.119}, "sites": [["Sr", "3a", 0, 0, 0], ["Sr", "6c", 0, 0, 0.202], ["V", "6c", 0, 0, 0.4061], ["O", "6c", 0, 0, 0.322], ["O", "18h", 0.1659, 0.8341, 0.5652]], "relaxed_in": "r²SCAN", "starting_structure": "a measured one from the Crystallography Open Database"}, "values": {"net_doping_per_cm3": [1e+18, 1e+19, 1e+20, 1e+21], "seebeck_coefficient_microvolt_per_K": {"300 K": [-678, -480, -285, -110], "600 K": [-755, -556, -358, -165], "900 K": [-796, -598, -400, -204]}, "seebeck_coefficient_with_scattering_by_density_of_states_microvolt_per_K": {"300 K": [-621, -423, -230, -63], "600 K": [-703, -504, -307, -116], "900 K": [-749, -551, -352, -156]}, "seebeck_coefficient_by_axis_microvolt_per_K": {"a": {"300 K": [-678, -480, -284, -109], "600 K": [-753, -555, -357, -164], "900 K": [-797, -599, -401, -205]}, "c": {"300 K": [-679, -481, -286, -113], "600 K": [-757, -559, -361, -168], "900 K": [-795, -596, -398, -201]}}, "conductivity_over_relaxation_time_1e18_per_ohm_m_s": {"300 K": [0.013, 0.13, 1.3, 11], "600 K": [0.0094, 0.094, 0.93, 8.2], "900 K": [0.0065, 0.065, 0.65, 5.8]}, "conductivity_over_relaxation_time_by_axis_1e18_per_ohm_m_s": {"a": {"300 K": [0.012, 0.12, 1.2, 11], "600 K": [0.009, 0.09, 0.89, 7.8], "900 K": [0.0063, 0.063, 0.62, 5.6]}, "c": {"300 K": [0.013, 0.13, 1.3, 12], "600 K": [0.01, 0.1, 1.0, 8.9], "900 K": [0.0071, 0.071, 0.7, 6.3]}}, "fermi_level_above_the_conduction_band_bottom_eV": {"300 K": [-0.14, -0.08, -0.02, 0.07], "600 K": [-0.34, -0.22, -0.1, 0.03], "900 K": [-0.57, -0.4, -0.22, -0.03]}, "conductivity_mass_in_electron_masses": {"300 K": [2.2, 2.2, 2.2, 2.5], "600 K": [3.0, 3.0, 3.0, 3.4], "900 K": [4.3, 4.3, 4.4, 4.8]}, "seebeck_mass_in_electron_masses": {"300 K": [4.2, 4.2, 4.2, 4.1], "600 K": [3.8, 3.8, 3.8, 3.5], "900 K": [3.5, 3.5, 3.5, 3.3]}, "highest_power_factor_over_relaxation_time_1e10_W_per_m_K2_s": {"300 K": 15, "600 K": 23, "900 K": 24}, "doping_at_that_power_factor_per_cm3": {"300 K": 5e+20, "600 K": 8e+20, "900 K": 1e+21}, "seebeck_coefficient_at_that_power_factor_microvolt_per_K": {"300 K": -155, "600 K": -184, "900 K": -204}, "gap_of_these_bands_eV": 5.29}, "ground_state": {"method": "r²SCAN", "program": "dft", "energy_above_hull_meV_per_atom": 0, "magnetic_order": "none"}, "notes_on_the_results": {"notes": ["The bands are r²SCAN's, corrected by a fit to HSE06's own levels at 36 k-points. Near the edges the fit misses a point that is left out of it by about 6 meV, on average.", "The bands have a gap of 5.29 eV, against a gap of 4.09 eV in r²SCAN with spin–orbit coupling.", "Within 0.3 eV of their bottom, the conduction bands have minima at the zone-boundary point k = (0.5, 0, 0.5) (3 valleys), at the zone-boundary point k = (0, 0, 1.5) (one valley, 0.25 eV higher) and at a point near k = (0.13, 0.13, 1.5) (6 valleys, 0.27 eV higher). Here k is in the reciprocal axes of the conventional cell. Valleys with a barrier of under 15 meV between them count as one.", "The highest power factor is sought among the dopings of 10¹⁷ to 10²¹ per cm³ that give the coefficient the carriers' own sign, and leave the Fermi level within 0.5 eV of the gap. At 900 K it is still rising at one of those limits."]}, "run_times": {"this_property": ["r²SCAN+SOC single point with band energies, 4 runs (13 atoms, 4×4×4 k-mesh): from 9 s (bands at 5 k-points) to 57 s (bands at 122 k-points) on 16 vCPUs (AMD EPYC), summing to 94 s.", "Gaussian-process model of a hybrid's correction to the bands, 3 runs: 1 to 2 s each on 4 vCPUs (Intel Xeon), summing to 4 s.", "HSE06+SOC single point with band energies, 2 runs (13 atoms, 25 k-points, light settings): 6.8 min (bands at 13 k-points) and 7.3 min (bands at 18 k-points) on 16 vCPUs (AMD EPYC).", "BoltzTraP2, band interpolation and Boltzmann transport (13 atoms, 12 bands, 121 irreducible k-points): 5 s on 4 vCPUs (Intel Xeon).", "BoltzTraP2, band interpolation and search for valleys (13 atoms, 12 bands, 121 irreducible k-points): 2 s on 4 vCPUs (Intel Xeon).", "Together these used 4.2 vCPU-hours."]}}